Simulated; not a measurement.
{"formula": "Mn3SeI7", "space_group": "P3m1", "property": "relaxed structure and formation energy", "method": {"name": "r²SCAN+U+rVV10 (U = 1.7 eV on Mn)", "program": "dft", "known_error": "On oxides and halides with a U in our tests, it missed measured formation enthalpies by 0.03 eV per atom and volumes by 2% on average. Its competing phases and elements may have used any of our builds. Put on one zero, their energies agreed within 0.13 meV per atom in nine of ten, but about one magnetic run in fifty ended in another state."}, "notes": ["A learned potential took the relaxation's first steps, and DFT finished it. No distortion of lower symmetry was looked for, except any that an order of spins or orbitals brings, so the crystal may be unstable against one.", "The values with spin–orbit coupling rest on a further run, with no atom moved and the spins started along c. All the others leave it out.", "The hull is built from a list of measured and predicted phases of these elements, in the same method. Most of those were relaxed by a learned potential and then loosely by DFT, which in a few left the potential's cell as it was.", "The energies of the metals with a U, and of O₂, F₂ and Cl₂, each have a shift that is fitted to measured formation enthalpies.", "The states at the Fermi level are averaged over about 0.1 eV.", "A label such as I1 counts that element's sites, in the structure's order.", "Our list of phases has no other structure of this formula, so none was compared.", "r²SCAN+U+rVV10 can choose the wrong magnetic order, or give one to a crystal that really has none."], "caution": "Some of these results are doubtful; see the notes after them.", "values": {"formation_energy_eV_per_atom": -0.537, "energy_above_hull_meV_per_atom": 158, "band_gap_eV": 0.0, "states_at_fermi_level_per_eV_per_atom": 0.63, "unenhanced_sommerfeld_coefficient_mJ_per_K2_per_mol_of_atoms": 1.48, "density_g_per_cm3": 5.33, "volume_Å3_per_atom": 32.07, "magnetic_order": "ferromagnetic", "kind_of_order_is_decided_in_this_method": true, "net_moment_μB_per_formula_unit": 12.0, "formation_energy_with_spin_orbit_eV_per_atom": -0.538, "band_gap_with_spin_orbit_eV": 0.0, "states_at_fermi_level_with_spin_orbit_per_eV_per_atom": 0.7, "dimensions_of_bonding": 2, "is_polar": true, "nearest_neighbours_Å": {"Mn–Se": 2.57, "Mn–I": 2.83}, "neighbours": {"Mn": "1 Se at 2.57 Å and 5 I (2 at 2.83, 2 at 2.85 and 1 at 2.87 Å) [MnSeI₅ octahedron, angles 86 to 96°]", "Se": "3 Mn at 2.57 Å", "I1": "3 Mn at 2.87 Å", "I2": "2 Mn at 2.85 Å (94° apart)", "I3": "2 Mn at 2.83 Å (86° apart)"}, "shortest_distances_of_other_pairs_Å": {"Mn–Mn": 3.85}, "lowest_mixture_of_other_formulas": [{"formula": "MnI2", "space_group": "P-3m1", "share_of_atoms": 0.818, "formation_energy_eV_per_atom": -0.848, "structure_is_from": "the Materials Project"}, {"formula": "SeI3", "space_group": "C2/m", "share_of_atoms": 0.121, "formation_energy_eV_per_atom": -0.006, "structure_is_from": "OQMD"}, {"formula": "Se", "share_of_atoms": 0.061}], "energy_above_that_mixture_meV_per_atom": 158}, "structure": {"cell": {"a": 8.029, "c": 6.319}, "sites": [["Mn", "3d", 0.1599, 0.8401, 0], ["Se", "1a", 0, 0, 0.2046], ["I", "1b", "1/3", "2/3", 0.7539], ["I", "3d", 0.5013, 0.4987, 0.2497], ["I", "3d", 0.8353, 0.1647, 0.7293]], "relaxed_in": "r²SCAN+U+rVV10 (U = 1.7 eV on Mn)", "before_relaxation": {"source": "a calculated one, made by putting other elements into a structure from the Materials Project or the Crystallography Open Database and relaxing it with the learned potential PET-OMat", "space_group": "P3m1", "cell": {"a": 7.891, "c": 7.281}, "sites": [["Mn", "3d", 0.1591, 0.8409, 0], ["Se", "1a", 0, 0, 0.1748], ["I", "1b", "1/3", "2/3", 0.7814], ["I", "3d", 0.4984, 0.5016, 0.2157], ["I", "3d", 0.8341, 0.1659, 0.7694]]}}, "notes_on_the_results": {"notes": ["Through its 1 Se and 5 I, Mn shares edges with 4 Mn.", "The strongest bonds, judged by their lengths, form layers, and the shortest contact between those is I–I at 3.82 Å.", "The formation energy is relative to Mn's fitted energy, trigonal Se and solid I₂.", "Occupations of the d shells' natural orbitals, out of 1 for each spin, with U = 1.7 eV on Mn: Mn, majority 1.00 × 3, 0.96, 0.93 and minority 0.16, 0.15, 0.04, 0.03 × 2.", "The electrons with a U may settle in several states, and this is the lowest that a search found in this cell.", "The crystal comes out as a metal with its U, which suits insulators: a U favours moments, and an order of charges or orbitals that would open a gap can be missed."]}, "run_times": {"relaxation_and_ground_state": ["r²SCAN+U+rVV10 single point, 5 runs (11 atoms, spin-polarised): from 18 s (18 k-points, light settings) to 59 s (96 k-points, light settings) on 4 vCPUs (Intel Xeon), summing to 3.1 min.", "r²SCAN+U+rVV10 single point, 16 runs (spin-polarised, light settings): from 16 s (11 atoms, 5×5×5 k-mesh) to 72 s (44 atoms, 32 k-points) on 16 vCPUs (Intel Xeon), summing to 10 min.", "r²SCAN+U+rVV10 search for the lowest filling of the orbitals, 2 runs (11 atoms, 9 k-points, spin-polarised, light settings): 37 to 50 s each on 4 vCPUs (Intel Xeon).", "r²SCAN+U+rVV10 relaxation, 5 runs (spin-polarised): from 19 s (11 atoms, 150 k-points, 3 steps) to 4.1 min (22 atoms, 60 k-points, 8 steps) on 16 vCPUs, summing to 9.4 min.", "r²SCAN+U+rVV10 single point with band energies, 2 runs (11 atoms, 252 k-points, spin-polarised): 29 s (bands at 4 k-points) and 60 s (bands at 108 k-points) on 16 vCPUs (Intel Xeon).", "r²SCAN+U+rVV10 single point with density of states (11 atoms, 80 k-points, 640-point k-mesh for the density of states, spin-polarised): 21 s on 16 vCPUs (Intel Xeon).", "r²SCAN+U+rVV10+SOC single point with density of states (11 atoms, 80 k-points, 640-point k-mesh for the density of states): 71 s on 16 vCPUs (Intel Xeon).", "Together these used 6.4 vCPU-hours."]}}